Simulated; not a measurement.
{"formula": "Ba3PdIn3", "space_group": "C2/m", "property": "plasma frequency and Fermi velocity", "method": {"name": "r²SCAN", "program": "The DFT code and BoltzTraP2 26.3.1", "known_error": "In our tests on 28 metals, its plasma frequencies missed the measured ones by 13% in the median and were mostly too high, most of all in the magnets Fe and FeSn, at 1.7 and 2.6 times the measured."}, "notes": ["BoltzTraP2 interpolated the bands from 908 irreducible k-points. The sums over the Fermi surface are at 300 K, without spin–orbit coupling. The plasma frequency is Drude's, unscreened. All electrons are taken to have one mean free path λ, which isn't calculated. Correlations that make electrons heavier are left out."], "structure": {"cell": {"a": 13.247, "b": 4.475, "c": 17.491, "beta": 107.31}, "sites": [["Ba", "4i", 0.0143, 0, 0.3927], ["Ba", "4i", 0.1165, 0, 0.9208], ["Ba", "4i", 0.2385, 0, 0.2419], ["Pd", "4i", 0.2958, 0, 0.6201], ["In", "4i", 0.308, 0, 0.46], ["In", "4i", 0.4008, 0, 0.9213], ["In", "4i", 0.4712, 0, 0.7628]], "relaxed_in": "r²SCAN", "starting_structure": "a calculated one from the Alexandria database"}, "values": {"plasma_frequency_eV": 2.67, "rms_fermi_velocity_1e5_m_per_s": 3.54, "resistivity_times_mean_free_path_1e-16_ohm_m2": 27.5, "lowest_plasma_frequency_eV": 1.5, "highest_plasma_frequency_eV": 3.9, "resistivity_times_mean_free_path_along_best_axis_1e-16_ohm_m2": 13.5, "resistivity_times_mean_free_path_along_worst_axis_1e-16_ohm_m2": 68.3}, "ground_state": {"method": "r²SCAN", "program": "dft", "energy_above_hull_meV_per_atom": 44, "magnetic_order": "none"}, "notes_on_the_results": {"notes": ["The plasma frequency is 3.90 eV along b, 1.97 at 3° from the normal to the ab plane and 1.50 at 3° from a, with a root mean square of 2.67. On their own k-mesh, these sums have 0.77 states per eV and atom at the Fermi level.", "The resistivity times λ is 13.5 × 10⁻¹⁶ Ω m² along b, 49.1 normal to the ab plane and 68.3 along a, with a harmonic mean of 27.5."]}, "run_times": {"this_property": ["r²SCAN single point with band energies, 7 runs (14 atoms, 108 k-points): from 18 s (bands at 60 k-points) to 83 s (bands at 908 k-points) on 16 vCPUs (AMD EPYC), summing to 5.7 min.", "BoltzTraP2, band interpolation and Boltzmann transport, 4 runs (14 atoms, 10 bands): from 4 s (60 irreducible k-points) to 7 s (908 irreducible k-points) on 4 vCPUs (Intel Xeon), summing to 19 s.", "Together these used 93 vCPU-minutes."]}}